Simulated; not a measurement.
{"formula": "Sr2Ir4SbAs3", "space_group": "P-4m2", "property": "relaxed structure and formation energy", "method": {"name": "r²SCAN", "program": "our DFT code", "known_error": "On compounds other than oxides and halides in our tests, it missed measured formation enthalpies by 0.06 eV per atom and volumes by 1.6% on average. Its competing phases and elements may have used any of our builds. Put on one zero, their energies agreed within 0.13 meV per atom in nine of ten, but about one magnetic run in fifty ended in another state."}, "notes": ["A learned potential took the relaxation's first steps, and DFT finished it. No distortion of lower symmetry was looked for, except any that an order of spins or orbitals brings, so the crystal may be unstable against one.", "The values with spin–orbit coupling rest on a further run, with no atom moved. All the others leave it out. In our tests on six compounds, our DFT code and VASP differed by 0.01 eV per atom on average in the coupling's effect on the formation energy.", "The hull is built from a list of measured and predicted phases of these elements, in the same method. Most of those were relaxed by a learned potential and then loosely by DFT, which in a few left the potential's cell as it was.", "In our tests the cohesive energies of 22 transition metals missed by 0.4 eV per atom on average, and a compound carries its elements' errors in proportion.", "The states at the Fermi level are averaged over about 0.1 eV.", "A label such as Ir1 counts that element's sites, in the structure's order.", "Our list of phases has no other structure of this formula, so none was compared."], "values": {"formation_energy_eV_per_atom": -0.59, "energy_above_hull_meV_per_atom": 108, "cohesive_energy_eV_per_atom": 4.91, "band_gap_eV": 0.0, "states_at_fermi_level_per_eV_per_atom": 0.42, "unenhanced_sommerfeld_coefficient_mJ_per_K2_per_mol_of_atoms": 1.0, "density_g_per_cm3": 10.98, "volume_Å3_per_atom": 19.53, "magnetic_order": "none", "formation_energy_with_spin_orbit_eV_per_atom": -0.575, "band_gap_with_spin_orbit_eV": 0.0, "states_at_fermi_level_with_spin_orbit_per_eV_per_atom": 0.43, "dimensions_of_bonding": 3, "is_polar": false, "nearest_neighbours_Å": {"Ir–As": 2.46, "Ir–Sb": 2.56, "Sr–As": 3.29}, "neighbours": {"Sr": "6 As (4 at 3.29 and 2 at 3.40 Å), 8 Ir (4 at 3.32 and 4 at 3.36 Å) and 2 Sb at 3.40 Å [SrAs₆ trigonal prism; 1 more As at 3.93 Å]", "Ir1 and Ir2": "4 As at 2.56 Å and 4 Ir at 3.07 Å [IrAs₄ tetrahedron, angles 106 to 116°]", "Ir3": "3 As (1 at 2.46 and 2 at 2.56 Å) and 2 Sb at 2.56 Å [IrAs₃, flat, with angles of 116 and 122°]", "Sb": "4 Ir at 2.56 Å, 4 As at 3.07 Å and 4 Sr at 3.40 Å", "As1": "4 Ir at 2.56 Å, 4 Sb at 3.07 Å and 4 Sr at 3.40 Å [distorted AsIr₄Sb₄Sr₄ cuboctahedron]", "As2": "5 Ir (1 at 2.46 and 4 at 2.56 Å) and 4 Sr at 3.29 Å"}, "lowest_mixture_of_other_formulas": [{"formula": "SrIrAs", "space_group": "P2_13", "share_of_atoms": 0.6, "formation_energy_eV_per_atom": -0.902, "structure_is_by_analogy": true}, {"formula": "IrSbAs", "space_group": "P2_1/c", "share_of_atoms": 0.3, "formation_energy_eV_per_atom": -0.524, "structure_is_from": "Alexandria"}, {"formula": "Ir", "share_of_atoms": 0.1}], "energy_above_that_mixture_meV_per_atom": 108}, "structure": {"cell": {"a": 4.341, "c": 10.362}, "sites": [["Sr", "2g", 0, 0.5, 0.2471], ["Ir", "1a", 0, 0, 0], ["Ir", "1b", 0.5, 0.5, 0], ["Ir", "2g", 0, 0.5, 0.6314], ["Sb", "1c", 0.5, 0.5, 0.5], ["As", "1d", 0, 0, 0.5], ["As", "2g", 0, 0.5, 0.8683]], "relaxed_in": "r²SCAN", "before_relaxation": {"source": "a calculated one from the Alexandria database", "space_group": "P-4m2", "cell": {"a": 4.362, "c": 10.494}, "sites": [["Sr", "2g", 0, 0.5, 0.2469], ["Ir", "1a", 0, 0, 0], ["Ir", "1b", 0.5, 0.5, 0], ["Ir", "2g", 0, 0.5, 0.6339], ["Sb", "1c", 0.5, 0.5, 0.5], ["As", "1d", 0, 0, 0.5], ["As", "2g", 0, 0.5, 0.8689]]}}, "notes_on_the_results": {"notes": ["Through its 6 As, Sr shares faces with 2 Sr, edges with 2 Sr, 9 Ir and 2 Sb, and corners with 8 Sr (Sr–As–Sr 126 to 137°), 10 Ir and 4 Sb. Through their 4 As, Ir1 and Ir2 each share edges with 4 Sr and 4 Ir, and corners with 8 Sr and 8 Ir (Ir–As–Ir 116 to 122°). Through its 3 As, Ir3 shares edges with 5 Sr and 2 Sb, and corners with 2 Sr, 10 Ir (Ir–As–Ir 106 to 122°) and 4 Sb. Through its 4 As, Sb shares edges with 4 Sr, 4 Ir and 4 Sb, and corners with 8 Sr, 8 Ir and 4 Sb (Sb–As–Sb 180°).", "The formation energy is relative to fcc Sr (ferromagnetic in r²SCAN, unlike the real metal; the moments lower that metal by about 8 meV per Sr atom), fcc Ir, rhombohedral Sb and black As (not its usual form).", "No lower state came from starting with parallel spins."]}, "run_times": {"relaxation_and_ground_state": ["The learned potential PET-MAD, first guess at the structure, which DFT may not use (10 atoms): 13 s on 4 vCPUs (AMD EPYC).", "Our DFT code, r²SCAN single point, 5 runs (10 atoms): from 7 s (192 k-points, light settings) to 20 s (192 k-points, spin-polarised, light settings) on 4 vCPUs (AMD EPYC), summing to 77 s.", "Our DFT code, r²SCAN relaxation (10 atoms, 196 k-points, 6 steps): 18 s on 4 vCPUs (AMD EPYC).", "Our DFT code, r²SCAN relaxation (10 atoms, 432 k-points, 5 steps): 16 s on 16 vCPUs (AMD EPYC).", "Our DFT code, r²SCAN single point with band energies (10 atoms, 256 k-points, bands at 115 k-points): 12 s on 16 vCPUs (AMD EPYC).", "Our DFT code, r²SCAN single point with density of states (10 atoms, 147 k-points, 1,176-point k-mesh for the density of states): 16 s on 16 vCPUs (AMD EPYC).", "Our DFT code, r²SCAN+SOC single point with density of states (10 atoms, 147 k-points, 1,176-point k-mesh for the density of states): 38 s on 16 vCPUs (AMD EPYC).", "Together these used 29 vCPU-minutes."]}}